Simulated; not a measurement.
{"formula": "CsIO3", "space_group": "R3m", "property": "relaxed structure and ground state", "method": {"name": "PBE+D3", "program": "dft", "in_general": "The crystal is relaxed with density functional theory in a plane-wave PAW code, using PBE+D3, with spin. That is PBE, a GGA functional, with the D3(BJ) correction for dispersion forces. DFT starts from a learned potential's guess (PET-MAD or PET-OMat) where that lies near the starting structure, and from the starting structure too where the guess goes far. A few collinear magnetic orders are tried wherever a moment survives, and the relaxation keeps the starting symmetry unless such an order lowers it. All this is at 0 K, for perfectly ordered crystals, without zero-point energy, spin–orbit coupling or a Hubbard U."}, "values": {"volume_Å3_per_atom": 20.72, "density_g_per_cm3": 4.93, "formation_energy_eV_per_atom": -1.014, "band_gap_eV": 2.96, "least_direct_gap_eV": 2.96, "magnetic_order": "none"}, "structure": {"cell": {"a": 6.617, "c": 8.196}, "sites": [["Cs", "3a", 0, 0, 0], ["I", "3a", 0, 0, 0.4822], ["O", "9b", 0.1423, 0.8577, 0.3793]], "relaxed_in": "PBE+D3", "starting_structure": "a calculated one from the Open Quantum Materials Database", "before_relaxation": {"space_group": "R3m", "cell": {"a": 6.53, "c": 8.004}, "sites": [["Cs", "3a", 0, 0, 0], ["I", "3a", 0, 0, 0.4803], ["O", "9b", 0.1435, 0.8565, 0.373]]}}, "notes_on_the_results": {"notes": ["Relaxed CsIO₃: space group R3m, 5 atoms in the primitive cell, 20.72 Å³ per atom, 4.93 g/cm³", "Neighbours: Cs has 12 O (3 at 3.22, 6 at 3.34 and 3 at 3.51 Å) [CsO₁₂ cuboctahedron]. I has 3 O at 1.84 Å [IO₃ trigonal pyramid]. O has 1 I at 1.84 Å and 4 Cs (1 at 3.22, 2 at 3.34 and 1 at 3.51 Å).", "Formation energy: −1.014 eV per atom, from bcc Cs (space group Im-3m), solid I₂ (space group Cmce) and O₂ molecules.", "Magnetism: no moments survive from a start with parallel spins.", "Band gap (PBE+D3): 2.96 eV, direct, at the zone-boundary point k = (0, 0, 1.5). Here k is in the reciprocal axes of the conventional cell."]}, "run_times": {"this_calculation": ["PBE+D3 single point, 2 runs (5 atoms): 4 s (108 k-points, spin-polarised) and 9 s (500 k-points) on 4 vCPUs.", "PBE+D3 relaxation (5 atoms, 108 k-points, 6 steps): 6 s on 4 vCPUs (AMD EPYC).", "PBE+D3 single point with band energies, 2 runs (5 atoms, 108 k-points): 6 s (bands at 17 k-points) and 11 s (bands at 69 k-points) on 4 vCPUs (AMD EPYC).", "s-dftd3, D3 dispersion energies at several volumes (5 atoms): 3 s on 4 vCPUs (AMD EPYC).", "Together these used 2.6 vCPU-minutes."]}}